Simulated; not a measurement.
{"formula": "Sr2Cu5Al5", "space_group": "Pmmm", "property": "relaxed structure and formation energy", "method": {"name": "r²SCAN", "program": "dft", "known_error": "On alloys and other crystals with few anions or none in our tests, it missed measured formation enthalpies by 0.05 eV per atom and volumes by 1.5% on average. Its competing phases and elements may have used any of our builds. Put on one zero, their energies agreed within 0.13 meV per atom in nine of ten, but about one magnetic run in fifty ended in another state."}, "notes": ["A learned potential took the relaxation's first steps, and DFT finished it. No distortion of lower symmetry was looked for, except any that an order of spins or orbitals brings, so the crystal may be unstable against one.", "The hull is built from a list of measured and predicted phases of these elements, in the same method. Most of those were relaxed by a learned potential and then loosely by DFT, which in a few left the potential's cell as it was.", "In our tests the cohesive energies of 22 transition metals missed by 0.4 eV per atom on average, and a compound carries its elements' errors in proportion.", "The states at the Fermi level are averaged over about 0.1 eV.", "A label such as Sr1 counts that element's sites, in the structure's order.", "The formation energy is relative to fcc Sr (ferromagnetic in r²SCAN, unlike the real metal; the moments lower that metal by about 8 meV per Sr atom), fcc Cu and fcc Al.", "Our list of phases has no other structure of this formula, so none was compared."], "values": {"formation_energy_eV_per_atom": -0.276, "energy_above_hull_meV_per_atom": 48, "cohesive_energy_eV_per_atom": 3.69, "band_gap_eV": 0.0, "states_at_fermi_level_per_eV_per_atom": 0.39, "unenhanced_sommerfeld_coefficient_mJ_per_K2_per_mol_of_atoms": 0.91, "density_g_per_cm3": 4.96, "volume_Å3_per_atom": 17.51, "magnetic_order": "none", "dimensions_of_bonding": 3, "is_polar": false, "nearest_neighbours_Å": {"Cu–Cu": 2.56, "Cu–Al": 2.58, "Sr–Cu": 3.11}, "neighbours": {"Sr1": "6 Cu (4 at 3.15 and 2 at 3.17 Å) and 12 Al (4 at 3.41 and 8 at 3.45 Å)", "Sr2": "10 Cu (6 at 3.11 and 4 at 3.41 Å) and 8 Al at 3.36 Å", "Cu1": "4 Cu at 2.56 Å, 4 Al at 2.64 Å and 4 Sr at 3.41 Å [icosahedron]", "Cu2": "5 Cu (2 at 2.56, 1 at 3.03 and 2 at 3.15 Å), 4 Al at 2.58 Å and 3 Sr (2 at 3.11 and 1 at 3.17 Å)", "Cu3": "6 Al (2 at 2.59 and 4 at 2.61 Å), 3 Sr (1 at 3.11 and 2 at 3.15 Å) and 3 Cu (2 at 3.15 and 1 at 3.16 Å)", "Al1": "4 Cu at 2.59 Å, 4 Al at 2.78 Å and 4 Sr at 3.41 Å [icosahedron]", "Al2": "5 Cu (2 at 2.58, 2 at 2.61 and 1 at 2.64 Å), 3 Al (1 at 2.71, 1 at 2.73 and 1 at 2.78 Å) and 4 Sr (2 at 3.36 and 2 at 3.45 Å) [icosahedron]"}, "lowest_mixture_of_other_formulas": [{"formula": "SrCu7Al6", "space_group": "Cmcm", "share_of_atoms": 0.467, "formation_energy_eV_per_atom": -0.351, "structure_is_by_analogy": true}, {"formula": "SrCuAl2", "space_group": "Cmcm", "share_of_atoms": 0.333, "formation_energy_eV_per_atom": -0.327, "structure_is_by_analogy": true}, {"formula": "SrCu2Al", "space_group": "R-3m", "share_of_atoms": 0.2, "formation_energy_eV_per_atom": -0.258, "structure_is_by_analogy": true}], "energy_above_that_mixture_meV_per_atom": 48}, "structure": {"cell": {"a": 4.115, "b": 5.442, "c": 9.38}, "sites": [["Sr", "1a", 0, 0, 0], ["Sr", "1g", 0, 0.5, 0.5], ["Cu", "1d", 0.5, 0, 0.5], ["Cu", "2q", 0, 0, 0.3385], ["Cu", "2r", 0, 0.5, 0.1684], ["Al", "1f", 0.5, 0.5, 0], ["Al", "4v", 0.5, 0.249, 0.2579]], "relaxed_in": "r²SCAN", "before_relaxation": {"source": "a calculated one from the Alexandria database", "space_group": "Pmmm", "cell": {"a": 4.111, "b": 5.512, "c": 9.482}, "sites": [["Sr", "1a", 0, 0, 0], ["Sr", "1g", 0, 0.5, 0.5], ["Cu", "1d", 0.5, 0, 0.5], ["Cu", "2q", 0, 0, 0.3387], ["Cu", "2r", 0, 0.5, 0.1692], ["Al", "1f", 0.5, 0.5, 0], ["Al", "4v", 0.5, 0.2499, 0.2566]]}}, "notes_on_the_results": {"notes": ["The relaxed crystal is itself among the listed phases, one built by analogy with a form of Sr₂Ag₅Al₅.", "No lower state came from starting with parallel spins."]}, "run_times": {"relaxation_and_ground_state": ["The learned potential PET-MAD, first guess at the structure, which DFT may not use (12 atoms): 10 s on 4 vCPUs (Intel Xeon).", "r²SCAN single point, 4 runs (12 atoms): from 10 s (150 k-points, light settings) to 32 s (48 k-points, spin-polarised) on 4 vCPUs, summing to 75 s.", "r²SCAN single point (12 atoms, 432 k-points): 9 s on 16 vCPUs (AMD EPYC).", "r²SCAN relaxation (12 atoms, 180 k-points, 5 steps): 11 s on 16 vCPUs (AMD EPYC).", "r²SCAN single point with band energies (12 atoms, 210 k-points, bands at 210 k-points): 10 s on 16 vCPUs (AMD EPYC).", "Together these used 14 vCPU-minutes."]}}